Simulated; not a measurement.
{"material": "amorphous Si₃N₄", "defect": "interstitial Ti", "method": "These results are calculated by density functional theory, in the hybrid HSE06 unless a key names another functional. The film is modelled by 6 periodic cells, with no surface, which were chosen from 32 for a low energy, a wide gap and few dangling bonds. First learned NEP potentials quenched them from the melt at about 20 K/ps and a chosen density, with springs against gas molecules, and the learned PET-MAD-S 1.6 annealed those. r²SCAN then aged each by keeping whichever of over 100 local disturbances lowered it, and r²SCAN+rVV10 relaxed it to zero stress. Plain r²SCAN then relaxed its atoms once more. Each site is a random hollow of a cell. The film only relaxes about the defect, and isn't melted or annealed with it, so an impurity that was there during growth may be bonded otherwise. The search can move the defect by a bond or more, and to another place at each charge. Our plane-wave PAW DFT code relaxed each charge at fixed volume and spin, first in r²SCAN (500 eV) from distorted starts and from the neighbouring charges' structures, and then in HSE06 (450 eV) from the best of those, at Γ. Spin–orbit coupling and zero-point motion are left out. Charged cells have Kumagai and Oba's correction, and vertical levels that of Gake et al., both in our own code, with the film's dielectric constants from perturbation theory in r²SCAN, at Γ in one to three of its cells.", "known_error": "In our tests, mostly on vacancies, H and main-group guests in oxides and nitrides, a site's thermodynamic level in HSE06 moved by 0.05 eV in VASP at the same structures (root mean square), by 0.2 in a cell four times as large, and by 0.2 with 60% more starts, which moved a mean of six sites by 0.1. Most hardly moved, and a few by 1 eV or more. Those starts moved HSE06's vertical levels by 0.4 eV, and formation energies in both HSE06 and r²SCAN by 0.2, apart from two sites in Si₃N₄. Where we compared them, HSE06's gaps of such cells lay from about 1.5 eV under measured ones (SiO₂ and AlN) to about 1 over (Nb₂O₅), so whether a level near an edge is in a real film's gap isn't settled.", "check_against_measurements": "We found no measured level of an identified defect in an amorphous nitride. In HSE06, eleven vertical levels in amorphous oxides were 0.9 eV from measured absorption, photoemission and detrapping energies (root mean square), which misses our bar of 0.6, though an absorption also has the attraction that these leave out. The error in a change was 1.2 eV, against 2.1 for predicting none. HSE06's thermodynamic levels in two silicate glasses failed against redox potentials in melts: under 80% of pairs were in order, and changes were worse than predicting none. A melt compensates each charge and these cells don't, and the errors follow the defect's charge, by about 1 eV for each unit.", "definitions": "A level is the Fermi level at which two relaxed charges are equal in energy, whatever barrier lies between them. A vertical level keeps the atoms of its first charge, and has no attraction between electron and hole. Each method's edges are its own highest filled and lowest empty levels of the same cell with nothing added. They can be tail states, and they and the film's own traps can lie on the miscoordinated atoms that a fast quench leaves. U is the level at which a charge gains an electron less that at which it loses one. It is given only at sites where every carrier is on or beside the defect, and the spin on the Ti changes in both steps with no bond between anions made or broken, so its mean needn't be the difference of the mean levels. A carrier counts as spread if under about half of it lies in a sphere of 15 atoms' volume. So small a cell can't hold a shallow, hydrogen-like state. A state with no unpaired electron is spin-restricted. Each method has its own state of each charge, which is the lowest that it found, except that one with a spread carrier has to be 0.7 eV lower to count, and one with a carrier trapped elsewhere 0.5 eV. Charges that weren't tried can be lower, as the film itself can trap further carriers. A bond is any contact within 0.45 Å of the covalent radii's sum that no third atom bridges at over 80°. Formation energies have the Fermi level at the method's own valence edge, and exchange atoms with ω-Ti. They leave out what the glass itself gained, where undoing the defect shows a gain. If the Ti held all the change, its formal valence would be the charge. An atom's spin or share is that in its Voronoi cell.", "charges_tried": ["+3", "+2", "+1", "0"], "charges_left_out_as_too_large_for_the_cell": ["+4"], "site": "2 of 6", "place_angstrom": [0.39, 6.48, 9.13], "the_host_cells_atoms_by_number_of_bonds_in_r2scan": {"N": {"2": 1, "3": 60, "4": 3}, "Si": {"4": 46, "5": 2}}, "structure_before_relaxing_made_from_the_r2scan_host": {"lattice_angstrom": [[10.619, -0.158, -0.106], [-0.158, 10.69, -0.141], [-0.106, -0.141, 10.479]], "positions_angstrom": {"N1": [0.55, 4.46, 7.62], "N2": [4.6, 6.64, 1.6], "N3": [0.06, 0.04, 9.48], "N4": [8.17, 7.61, 5.54], "N5": [5.01, 1.41, 7.91], "N6": [9.99, 6.92, 7.73], "N7": [3.79, 0.19, 2.84], "N8": [1.54, 6.43, 2.78], "N9": [5.34, 2.45, 2.53], "N10": [9.63, 4.79, 9.61], "N11": [8.57, 9.39, 0.23], "N12": [2.85, 2.61, 3.83], "N13": [8.96, 4.4, 1.33], "N14": [6.06, 8.9, 1.23], "N15": [9.39, 5.34, 3.94], "N16": [0.97, 1.73, 7.36], "N17": [8.9, 1.53, 7.37], "N18": [7.3, 2.91, 9.3], "N19": [1.65, 4.62, 5.12], "N20": [2.07, 8.1, 8.61], "N21": [0.48, 9.07, 1.73], "N22": [0.34, 3.34, 2.8], "N23": [2.88, 5.61, 7.9], "N24": [4.03, 3.67, 6.18], "N25": [1.42, 6.94, 6.08], "N26": [4.28, 9.87, 5.14], "N27": [3.47, 9.45, 0.34], "N28": [5.15, 1.53, 4.97], "N29": [1.36, 10.52, 4.1], "N30": [-0.05, 8.21, 4.43], "N31": [8.09, 2.64, 3.16], "N32": [10.11, 2.69, 4.92], "N33": [9.4, 1.93, 0.3], "N34": [3.03, 3.09, 8.62], "N35": [6.72, 2.96, 6.47], "N36": [8.3, 8.12, 2.8], "N37": [1.63, 1.11, 1.49], "N38": [6.93, 7.29, 7.66], "N39": [3.98, 5.3, 3.74], "N40": [2.85, 8.22, 4.15], "N41": [4.43, 7.19, 9.51], "N42": [4.89, 9.41, 8.45], "N43": [5.58, 4.73, 8.1], "N44": [5.77, 7.71, 4.06], "N45": [2.2, 6.57, 0.4], "N46": [4.1, 1.62, 0.25], "N47": [9.72, 0.06, 5.54], "N48": [6.36, 5.55, 5.37], "N49": [7.35, 0.08, 9.34], "N50": [6.81, -0.2, 6.52], "N51": [6.74, 5.3, 2.7], "N52": [0.83, 9.57, 6.78], "N53": [9.88, 0.44, 2.74], "N54": [7.0, 0.95, 1.13], "N55": [2.98, 3.95, 1.55], "N56": [4.83, 7.48, 6.45], "N57": [7.17, 5.92, -0.07], "N58": [9.87, 6.99, 0.83], "N59": [8.34, 4.55, 7.32], "N60": [5.41, 4.22, 0.36], "N61": [8.78, 9.35, 7.65], "N62": [2.68, 0.18, 8.81], "N63": [6.59, 10.54, 3.47], "N64": [0.72, 2.88, 10.04], "Si65": [0.19, 9.79, 5.16], "Si66": [4.62, 8.1, 0.63], "Si67": [0.58, 10.62, 2.52], "Si68": [3.36, 0.32, 1.18], "Si69": [1.91, 2.86, 2.38], "Si70": [5.16, 2.37, 6.41], "Si71": [6.01, 0.01, 8.06], "Si72": [3.22, 4.07, 4.69], "Si73": [8.54, 7.73, 7.23], "Si74": [5.89, 0.03, 5.09], "Si75": [6.84, 1.52, 2.72], "Si76": [4.31, 8.19, 5.04], "Si77": [7.69, 1.59, 10.31], "Si78": [8.51, -0.06, 6.72], "Si79": [5.98, 5.63, 1.19], "Si80": [5.6, 5.83, 3.87], "Si81": [3.21, 9.35, 9.07], "Si82": [0.13, 4.29, 4.31], "Si83": [1.45, 7.29, 4.33], "Si84": [6.7, 8.83, 2.92], "Si85": [3.69, 1.57, 9.02], "Si86": [9.71, 1.98, 3.33], "Si87": [8.93, 9.93, 9.21], "Si88": [9.95, 3.58, 0.15], "Si89": [8.23, 4.39, 2.87], "Si90": [1.65, 5.39, 6.66], "Si91": [4.47, 3.08, 1.15], "Si92": [3.94, 4.32, 7.79], "Si93": [1.3, 3.11, 8.44], "Si94": [10.22, 1.64, 6.21], "Si95": [6.99, 10.07, 0.37], "Si96": [4.25, 1.71, 3.57], "Si97": [9.39, 8.5, 1.46], "Si98": [3.05, 5.73, 2.02], "Si99": [9.09, 7.19, 4.14], "Si100": [6.51, 7.19, 5.89], "Si101": [0.37, 1.46, 0.15], "Si102": [1.14, 0.17, 8.07], "Si103": [8.85, 5.76, 0.32], "Si104": [7.93, 2.86, 7.65], "Si105": [2.77, 6.66, 9.3], "Si106": [0.94, 7.31, 1.36], "Si107": [5.31, 7.75, 8.09], "Si108": [6.71, 4.64, 6.7], "Si109": [2.96, 9.94, 4.0], "Si110": [6.38, 4.36, 9.57], "Si111": [0.9, 7.96, 7.35], "Si112": [9.78, 5.19, 8.0], "Ti113": [0.39, 6.48, 9.13]}}, "gap_in_hse06_ev": 4.48, "gap_in_r2scan_ev": 3.59, "levels": [{"charges": "+3/+2", "above_valence_edge_in_hse06_ev": 0.99, "below_conduction_edge_in_hse06_ev": 3.49, "above_valence_edge_in_r2scan_ev": 0.18}, {"charges": "+2/+1", "above_valence_edge_in_hse06_ev": 3.1, "below_conduction_edge_in_hse06_ev": 1.38, "above_valence_edge_in_r2scan_ev": 2.65}, {"charges": "+1/0", "above_valence_edge_in_hse06_ev": 1.97, "below_conduction_edge_in_hse06_ev": 2.51, "above_valence_edge_in_r2scan_ev": 1.29}, {"charges": "+2/0", "above_valence_edge_in_hse06_ev": 2.53, "below_conduction_edge_in_hse06_ev": 1.95, "above_valence_edge_in_r2scan_ev": 1.97}], "vertical_levels": [{"from_charge": "+3", "to_charge": "+2", "above_valence_edge_in_hse06_ev": 2.17, "below_conduction_edge_in_hse06_ev": 2.31}, {"from_charge": "+2", "to_charge": "+3", "above_valence_edge_in_hse06_ev": -0.74, "below_conduction_edge_in_hse06_ev": 5.22, "notes_on_hse06": ["Here it lies within the valence band."]}, {"from_charge": "+1", "to_charge": "+2", "above_valence_edge_in_hse06_ev": 1.84, "below_conduction_edge_in_hse06_ev": 2.63}, {"from_charge": "+1", "to_charge": "0", "above_valence_edge_in_hse06_ev": 3.62, "below_conduction_edge_in_hse06_ev": 0.86}], "u_by_charge_in_hse06_ev": {"+2": 2.11, "+1": -1.13}, "states_in_hse06": [{"charge": "+3", "unpaired_electrons": 1, "carriers": "on or beside the defect", "lowest_of_the_charges_tried_at_fermi_levels": "below 0.99 eV", "formation_energy_in_r2scan_ev": -3.17, "correction_included_in_hse06_ev": 2.59, "bonds_of_the_added_Ti": "N at 1.95, N at 2.01, N at 2.11, N at 2.18, N at 2.74 Å", "atoms_with_most_spin": [{"atom": "Ti113", "spin": 0.88}], "unpaired_electrons_tried_in_either_method": [1], "starts": {"HSE06": 2, "r²SCAN": 13}, "largest_force_ev_per_angstrom": 0.012, "relaxed_positions_of_atoms_that_moved_over_0.15_angstrom": {"N20": [2.12, 8.21, 8.49], "N45": [1.99, 6.49, 0.09], "Si93": [1.21, 3.03, 8.29], "Si98": [3.21, 5.75, 2.39], "Si105": [2.8, 6.81, 9.14], "Ti113": [2.21, 4.45, 10.29]}}, {"charge": "+2", "unpaired_electrons": 0, "carriers": "on or beside the defect", "lowest_of_the_charges_tried_at_fermi_levels": "above 0.99 eV and below 2.53 eV", "formation_energy_in_r2scan_ev": -2.99, "correction_included_in_hse06_ev": 1.26, "bonds_of_the_added_Ti": "N at 1.95, N at 2.02, N at 2.05, N at 2.39, Si at 2.41, N at 2.65 Å", "other_minima": [{"uncorrected_energy_over_this_in_hse06_ev": 0.33, "unpaired_electrons": 2}], "unpaired_electrons_tried_in_either_method": [0, 2], "starts": {"HSE06": 2, "r²SCAN": 17}, "largest_force_ev_per_angstrom": 0.029, "relaxed_positions_of_atoms_that_moved_over_0.15_angstrom": {"N10": [9.85, 4.82, 9.74], "N13": [8.77, 4.41, 1.47], "N16": [1.03, 1.62, 7.15], "N20": [2.15, 8.17, 8.47], "N33": [9.56, 1.97, 0.41], "N45": [1.96, 6.54, 0.1], "N55": [2.84, 4.0, 1.49], "N64": [1.02, 2.63, 9.77], "Si77": [7.83, 1.64, 10.35], "Si86": [9.58, 1.87, 3.45], "Si88": [10.09, 3.51, 1.03], "Si89": [8.09, 4.4, 3.01], "Si93": [1.41, 2.94, 8.16], "Si98": [3.15, 5.71, 2.26], "Si105": [2.8, 6.74, 9.16], "Ti113": [1.14, 4.5, 10.3]}}, {"charge": "+1", "unpaired_electrons": 3, "carriers": "on or beside the defect", "formation_energy_in_r2scan_ev": -0.33, "correction_included_in_hse06_ev": 0.45, "bonds_of_the_added_Ti": "N at 2.08, N at 2.17, N at 2.23, N at 2.48, N at 2.59 Å", "atoms_with_most_spin": [{"atom": "Ti113", "spin": 1.86}, {"atom": "Si88", "spin": 0.33, "from_the_added_atom_angstrom": 2.6, "bonds": "N at 1.73, N at 1.75, N at 1.77, N at 2.10 Å"}, {"atom": "N64", "spin": 0.12, "from_the_added_atom_angstrom": 2.1, "bonds": "Si at 1.67, Si at 1.68, Ti at 2.08, Si at 2.10 Å"}], "unpaired_electrons_tried_in_either_method": [1, 3], "starts": {"HSE06": 1, "r²SCAN": 19}, "largest_force_ev_per_angstrom": 0.033, "relaxed_positions_of_atoms_that_moved_over_0.15_angstrom": {"N10": [9.78, 4.77, 9.68], "N16": [1.01, 1.61, 7.15], "N64": [0.77, 2.65, 9.76], "Si88": [10.04, 3.59, 0.36], "Si93": [1.28, 2.94, 8.19], "Si98": [3.14, 5.75, 2.2], "Ti113": [1.67, 4.47, 10.2]}}, {"charge": "0", "unpaired_electrons": 2, "carriers": "on or beside the defect", "lowest_of_the_charges_tried_at_fermi_levels": "above 2.53 eV", "formation_energy_in_r2scan_ev": 0.95, "bonds_of_the_added_Ti": "N at 2.03, N at 2.21, N at 2.21, N at 2.26, Si at 2.36 Å", "atoms_with_most_spin": [{"atom": "Ti113", "spin": 1.31}, {"atom": "Si69", "spin": 0.12, "from_the_added_atom_angstrom": 2.7, "bonds": "N at 1.80, N at 1.80, N at 1.83, N at 2.04 Å"}, {"atom": "Si88", "spin": 0.11, "from_the_added_atom_angstrom": 2.4, "bonds": "N at 1.69, N at 1.77, N at 1.84, Ti at 2.36 Å"}], "other_minima": [{"uncorrected_energy_over_this_in_hse06_ev": 0.53, "unpaired_electrons": 0}], "unpaired_electrons_tried_in_either_method": [0, 2, 4], "starts": {"HSE06": 2, "r²SCAN": 16}, "largest_force_ev_per_angstrom": 0.027, "relaxed_positions_of_atoms_that_moved_over_0.15_angstrom": {"N10": [9.86, 4.8, 9.69], "N12": [2.78, 2.66, 3.69], "N13": [8.78, 4.37, 1.45], "N16": [1.04, 1.6, 7.12], "N22": [0.15, 3.28, 2.94], "N31": [7.99, 2.62, 3.28], "N32": [9.98, 2.68, 5.04], "N33": [9.56, 1.93, 0.43], "N34": [3.11, 3.13, 8.47], "N45": [2.06, 6.56, 0.21], "N64": [1.08, 2.48, 9.67], "Si69": [1.76, 2.93, 2.22], "Si77": [7.85, 1.64, 10.36], "Si82": [0.0, 4.26, 4.44], "Si86": [9.57, 1.88, 3.51], "Si88": [10.16, 3.45, 1.12], "Si89": [8.11, 4.39, 2.99], "Si93": [1.39, 2.95, 8.14], "Si98": [3.16, 5.76, 2.19], "Ti113": [1.26, 4.34, 10.47]}}]}